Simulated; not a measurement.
{"formula": "YSbS3", "space_group": "P2_1/m", "property": "electric field gradients and quadrupole couplings", "method": {"name": "r²SCAN+rVV10", "program": "dft", "known_error": "In our tests on 74 crystals, 83 quadrupole couplings of various elements lay typically 10% from the measured ones, and within 25% four times in five, though small ones can be far off."}, "notes": ["The gradients are for atoms at rest. Vzz is the tensor's principal value of largest size. A coupling is the size of eQVzz/h, for the isotope's tabulated quadrupole moment Q (Stone, IAEA, INDC(NDS)-0833, 2021). A site's number counts its element's sites in the structure's order.", "Spin–orbit coupling is left out, which can move the gradients at and beside Sb. In our tests it moved some heavy elements' by next to nothing, and Bi's in Bi₂Se₃ by over half.", "The remaining notes are on the crystal's structure and ground state.", "Without spin–orbit coupling, a narrow gap in r²SCAN+rVV10 of a compound of Sb, Te, Hg or Tl can be too wide as well as too narrow."], "caution": "The crystal's structure or ground state is in some doubt; see the notes after the results.", "values": {"sites": {"Y": {"Vzz_1e21_V_per_m2": -2.92, "asymmetry": 0.41}, "Sb": {"Vzz_1e21_V_per_m2": -15.9, "asymmetry": 0.36, "Vzz_axis": "at 42° to its shortest bond (to S)", "isotope": "121Sb", "quadrupole_coupling_size_MHz": 209, "highest_NQR_line_MHz": 61.1}, "S1": {"Vzz_1e21_V_per_m2": 11.1, "asymmetry": 0.15, "isotope": "33S", "quadrupole_coupling_size_MHz": 18.6, "highest_NQR_line_MHz": 9.32}, "S2": {"Vzz_1e21_V_per_m2": -13.0, "asymmetry": 0.66, "isotope": "33S", "quadrupole_coupling_size_MHz": 21.8, "highest_NQR_line_MHz": 11.6}, "S3": {"Vzz_1e21_V_per_m2": 2.34, "asymmetry": 0.06, "isotope": "33S", "quadrupole_coupling_size_MHz": 3.93, "highest_NQR_line_MHz": 1.97}}}, "structure": {"cell": {"a": 7.529, "b": 3.992, "c": 7.664, "beta": 94.54}, "sites": [["Y", "2e", 0.0853, 0.25, 0.241], ["Sb", "2e", 0.4096, 0.25, 0.8234], ["S", "2e", 0.1298, 0.25, 0.6258], ["S", "2e", 0.462, 0.25, 0.3345], ["S", "2e", 0.8115, 0.25, 0.9727]], "relaxed_in": "r²SCAN+rVV10", "starting_structure": "a calculated one from the Alexandria database"}, "ground_state": {"method": "r²SCAN+rVV10", "program": "dft", "energy_above_hull_meV_per_atom": 32, "magnetic_order": "none"}, "notes_on_the_results": {"notes": ["By Löwdin's projections, Sb's p orbital along the axis of Vzz holds 0.88 electrons, and the two across it 0.74 each on average. These counts move charge from anions to cations, so they compare only between sites with like neighbours, and to about 0.03 electron. In our tests an imbalance of under 0.2 electron followed the gradient poorly.", "The remaining notes are on the crystal's structure and ground state.", "The crystal's relaxation moved far from the starting structure.", "The crystal's strongest bonds, judged by their lengths, formed layers before its relaxation, and now form a three-dimensional network."]}, "run_times": {"this_property": ["r²SCAN+rVV10 single point with electric field gradients (10 atoms, 168 k-points): 19 s on 4 vCPUs (AMD EPYC).", "r²SCAN+rVV10 single point (10 atoms, 168 k-points): 26 s on 4 vCPUs (AMD EPYC).", "Together these used 3.0 vCPU-minutes."]}}